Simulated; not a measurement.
{"formula": "SrCaMgF6", "space_group": "P-31c", "property": "orbital make-up of the electronic states", "method": {"name": "r²SCAN, with Löwdin's projections of the states", "program": "our DFT code", "known_error": "In our tests on 61 crystals, our DFT code and VASP agreed within 0.05 eV on a centre and 1 point on a share nine times in ten, but another choice of orbitals often changes a share by 10 to 60% of itself, and typically moves a centre by 0.1 eV, or by 0.3 for an early metal's d and 0.7 for a metal's p."}, "notes": ["Our DFT code projects the states on free atoms' orbitals, made orthogonal by Löwdin's method, and our own script averages over energy, so counts and shares are approximate.", "A shell's centre is the mean energy of the middle 80% of its filled states, over all its element's atoms, and its marks are the means around their 10% and 90% points. Its count includes its share of the bonds, so a formally empty shell has one too.", "What a shell has below the lowest energy that is counted, as in the 2s bands of N, O and F, is left out, so its count can be short.", "Energies are from the valence-band top, and states are counted down to −12 eV. A shell may have gaps between its marks, so its centre is a mean and needn't be a level. Weight in a distant band can pull a mark far out, and the centre too.", "The shares of the highest filled and the lowest empty state are means over any states that are degenerate with them. Those within 0.3 eV can differ, since a flatter band nearby can outweigh that state.", "The empty d shells of Sr and Ca are projected on for the shares, and not for the counts.", "The d shells of Sr and Ca are wide enough to take in part of the neighbours' states, so their weight in the filled states can be too high.", "The remaining notes are on the crystal's structure and ground state.", "The gap of a halide in r²SCAN is typically 25 to 35% too narrow, by our tests."], "caution": "Some of these results are doubtful; see the notes after them.", "values": {"filled_shells": {"F 2p": {"electrons_per_atom": 5.8, "centre_eV": -0.9, "lower_mark_eV": -1.9, "upper_mark_eV": -0.2}}, "shares_within_0.3_eV_of_the_valence_band_top_percent": {"F 2p": 98, "Ca 3d": 1, "Sr 4d": 1, "the rest": 1}, "shares_within_0.3_eV_of_the_conduction_band_bottom_percent": {"Ca 3d": 3, "F 2p": 1, "the rest": 96}, "shares_of_the_highest_filled_state_percent": {"F 2p": 99}, "shares_of_the_lowest_empty_state_percent": {"Ca 3d": 2, "the rest": 98}}, "structure": {"cell": {"a": 5.596, "c": 10.064}, "sites": [["Sr", "2b", 0, 0, 0], ["Ca", "2c", "1/3", "2/3", 0.25], ["Mg", "2d", "2/3", "1/3", 0.25], ["F", "12i", 0.0335, 0.372, 0.6405]], "relaxed_in": "r²SCAN", "starting_structure": "a calculated one from the Alexandria database"}, "ground_state": {"method": "r²SCAN", "program": "our DFT code", "energy_above_hull_meV_per_atom": 79, "magnetic_order": "none"}, "notes_on_the_results": {"notes": ["The rest of the states lies in shells that aren't named, such as most elements' outer s, or in no orbital, as between the atoms. At the conduction-band bottom it is so large that the named shells are a poor description. Most metals' empty p shells aren't projected on, so their neighbours' counts and shares take in part of that weight."]}, "run_times": {"this_property": ["Our DFT code, r²SCAN single point with density of states, 2 runs (18 atoms, 75 k-points, 864-point k-mesh for the density of states): 16 s each on 16 vCPUs (AMD EPYC).", "Of these, the runs added for the analysis of the shells (methods run: r²SCAN) used 4.3 vCPU-minutes.", "Of these, the runs added for the analysis of the band edges (methods run: r²SCAN) used 4.3 vCPU-minutes.", "A calculation may also rest on runs that weren't added for it."]}}